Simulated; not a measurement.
{"formula": "Cs2LiYCl6", "space_group": "Fm-3m", "property": "electric field gradients and quadrupole couplings", "method": {"name": "r²SCAN+rVV10", "program": "dft", "known_error": "In our tests on 74 crystals, 83 quadrupole couplings of various elements lay typically 10% from the measured ones, and within 25% four times in five, though small ones can be far off."}, "notes": ["The gradients are for atoms at rest. Vzz is the tensor's principal value of largest size. A coupling is the size of eQVzz/h, for the isotope's tabulated quadrupole moment Q (Stone, IAEA, INDC(NDS)-0833, 2021).", "The remaining notes are on the crystal's structure and ground state.", "The gap of a halide in r²SCAN+rVV10 is typically 25 to 35% too narrow, by our tests."], "structure": {"cell": {"a": 10.387}, "sites": [["Cs", "8c", 0.25, 0.25, 0.25], ["Li", "4a", 0, 0, 0], ["Y", "4b", 0.5, 0.5, 0.5], ["Cl", "24e", 0.2474, 0, 0]], "relaxed_in": "r²SCAN+rVV10", "starting_structure": "a measured one from the Crystallography Open Database"}, "values": {"sites": {"Cs": {"Vzz_1e21_V_per_m2": 0.0}, "Li": {"Vzz_1e21_V_per_m2": 0.0}, "Y": {"Vzz_1e21_V_per_m2": 0.0}, "Cl": {"Vzz_1e21_V_per_m2": 4.27, "asymmetry": 0.0, "Vzz_axis": "along ⟨100⟩ (along its bonds to Li and Y)", "isotope": "35Cl", "quadrupole_coupling_size_MHz": 8.44, "highest_NQR_line_MHz": 4.22}}}, "ground_state": {"method": "r²SCAN+rVV10", "program": "dft", "energy_above_hull_meV_per_atom": 0, "magnetic_order": "none"}, "notes_on_the_results": {"notes": ["Among the atoms of Cl, Vzz lies along 3 different directions.", "By Löwdin's projections, Cl's p orbital along the axis of Vzz holds 1.81 electrons, and the two across it 1.85 each on average. These counts move charge from anions to cations, so they compare only between sites with like neighbours, and to about 0.03 electron. In our tests an imbalance of under 0.2 electron followed the gradient poorly."]}, "run_times": {"this_property": ["r²SCAN+rVV10 single point with electric field gradients (10 atoms, 5×5×5 k-mesh): 11 s on 4 vCPUs (AMD EPYC).", "r²SCAN+rVV10 single point (10 atoms, 5×5×5 k-mesh): 10 s on 4 vCPUs (AMD EPYC).", "Together these used 84 vCPU-seconds."]}}